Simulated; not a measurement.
{"formula": "Na4Mn2O5", "space_group": "Fddd", "property": "infrared spectrum", "method": {"name": "r²SCAN+U (U = 1.7 eV on Mn), from the harmonic vibrations at Γ and the Born charges, with those charges from Berry phases, and with the electronic permittivity in HSE06", "program": "dft", "known_error": "In our tests of r²SCAN on 200 measured infrared and Raman lines of 41 crystals, half of the frequencies were within 1.6% and nine in ten within 7%, soft ones worst, but no intensity was compared with a measurement; none of those tests was on a magnet."}, "notes": ["In our tests HSE06's electronic permittivity was 5% below the measured one in MnO, and 7 to 25% below PBEsol+U's in four oxides.", "By symmetry, the optical modes are 6Ag + 8B1g + 9B2g + 10B3g, seen in Raman spectra alone; 7B1u + 8B2u + 9B3u, seen in infrared spectra alone; and 6Au, seen in neither.", "Only a few kinds of bond are examined in naming a mode's motion, so it may also stretch others.", "The lines are at their harmonic, transverse frequencies. Stability away from Γ wasn't calculated. Intensities are areas, averaged over directions and for a mole of the formula as it's written. A relative one has the largest as 100, and is null where symmetry forbids the line. Brackets give the direction of the field that is absorbed. Only the main shares of the kinetic energy are given.", "The remaining notes are on the crystal's structure and ground state.", "In our tests on oxides, the gap in r²SCAN with a U missed measured ones by 0.5 eV on average, and was about as often too wide as too narrow.", "r²SCAN+U can choose the wrong magnetic order, or give one to a crystal that really has none."], "values": {"infrared_active_lines": 24, "strongest_line_cm-1": 453, "its_intensity_km_per_mol": 2261, "total_intensity_km_per_mol": 5253, "highest_polar_longitudinal_frequency_cm-1": 678, "lines": [{"frequency_cm-1": 99, "symmetry": "B3g", "relative_intensity": null, "raman_active": true, "kinetic_energy": "Mn 56%, O 31%"}, {"frequency_cm-1": 121, "symmetry": "B2g", "relative_intensity": null, "raman_active": true, "kinetic_energy": "Mn 62%, O 29%"}, {"frequency_cm-1": 137, "symmetry": "B2u (∥ b)", "relative_intensity": 0, "raman_active": false, "kinetic_energy": "Na 98%"}, {"frequency_cm-1": 145, "symmetry": "B3g", "relative_intensity": null, "raman_active": true, "kinetic_energy": "Na 67%, O 23%"}, {"frequency_cm-1": 148, "symmetry": "B3u (∥ a)", "relative_intensity": 0, "raman_active": false, "kinetic_energy": "Na 78%, O 21%"}, {"frequency_cm-1": 153, "symmetry": "B2g", "relative_intensity": null, "raman_active": true, "kinetic_energy": "Na 97%"}, {"frequency_cm-1": 160, "symmetry": "B3u (∥ a)", "relative_intensity": 1, "raman_active": false, "kinetic_energy": "Na 62%, Mn 23%"}, {"frequency_cm-1": 167, "symmetry": "B1g", "relative_intensity": null, "raman_active": true, "kinetic_energy": "Mn 56%, O 25%, Na 19%"}, {"frequency_cm-1": 194, "symmetry": "B1u (∥ c)", "relative_intensity": 0, "raman_active": false, "kinetic_energy": "Na 98%"}, {"frequency_cm-1": 196, "symmetry": "B1g", "relative_intensity": null, "raman_active": true, "kinetic_energy": "Na 92%"}, {"frequency_cm-1": 197, "symmetry": "Ag", "relative_intensity": null, "raman_active": true, "kinetic_energy": "Na 99%"}, {"frequency_cm-1": 197, "symmetry": "Au", "relative_intensity": null, "raman_active": false, "kinetic_energy": "Na 99%"}, {"frequency_cm-1": 199, "symmetry": "B3u (∥ a)", "relative_intensity": 0, "raman_active": false, "kinetic_energy": "O 54%, Na 44%"}, {"frequency_cm-1": 204, "symmetry": "B3g", "relative_intensity": null, "raman_active": true, "kinetic_energy": "Na 60%, O 36%"}, {"frequency_cm-1": 216, "symmetry": "B1g", "relative_intensity": null, "raman_active": true, "kinetic_energy": "Na 77%, O 16%"}, {"frequency_cm-1": 226, "symmetry": "B2u (∥ b)", "relative_intensity": 8, "raman_active": false, "kinetic_energy": "Na 65%, Mn 29%"}, {"frequency_cm-1": 240, "symmetry": "B2u (∥ b)", "relative_intensity": 0, "raman_active": false, "kinetic_energy": "Na 90%"}, {"frequency_cm-1": 242, "symmetry": "Ag", "relative_intensity": null, "raman_active": true, "kinetic_energy": "Mn 66%, Na 34%"}, {"frequency_cm-1": 246, "symmetry": "B2g", "relative_intensity": null, "raman_active": true, "kinetic_energy": "Na 97%"}, {"frequency_cm-1": 246, "symmetry": "Au", "relative_intensity": null, "raman_active": false, "kinetic_energy": "Mn 61%, Na 39%"}, {"frequency_cm-1": 249, "symmetry": "B3g", "relative_intensity": null, "raman_active": true, "kinetic_energy": "Na 67%, Mn 21%"}, {"frequency_cm-1": 252, "symmetry": "Ag", "relative_intensity": null, "raman_active": true, "kinetic_energy": "Na 90%"}, {"frequency_cm-1": 254, "symmetry": "B1u (∥ c)", "relative_intensity": 5, "raman_active": false, "kinetic_energy": "Na 83%"}, {"frequency_cm-1": 262, "symmetry": "Au", "relative_intensity": null, "raman_active": false, "kinetic_energy": "Na 79%, Mn 18%"}, {"frequency_cm-1": 265, "symmetry": "B3u (∥ a)", "relative_intensity": 0, "raman_active": false, "kinetic_energy": "Mn 38%, O 37%, Na 25%"}, {"frequency_cm-1": 269, "symmetry": "B3g", "relative_intensity": null, "raman_active": true, "kinetic_energy": "O 51%, Na 36%"}, {"frequency_cm-1": 271, "symmetry": "B2g", "relative_intensity": null, "raman_active": true, "kinetic_energy": "O 77%, Na 22%"}, {"frequency_cm-1": 273, "symmetry": "B1g", "relative_intensity": null, "raman_active": true, "kinetic_energy": "Na 84%"}, {"frequency_cm-1": 273, "symmetry": "B3u (∥ a)", "relative_intensity": 0, "raman_active": false, "kinetic_energy": "Mn 52%, Na 25%, O 23%"}, {"frequency_cm-1": 273, "symmetry": "B2u (∥ b)", "relative_intensity": 0, "raman_active": false, "kinetic_energy": "O 91%"}, {"frequency_cm-1": 279, "symmetry": "B2g", "relative_intensity": null, "raman_active": true, "kinetic_energy": "Na 72%, O 22%"}, {"frequency_cm-1": 279, "symmetry": "B3g", "relative_intensity": null, "raman_active": true, "kinetic_energy": "Mn 56%, Na 25%, O 19%"}, {"frequency_cm-1": 291, "symmetry": "B3u (∥ a)", "relative_intensity": 0, "raman_active": false, "kinetic_energy": "O 69%, Na 21%"}, {"frequency_cm-1": 291, "symmetry": "B1u (∥ c)", "relative_intensity": 5, "raman_active": false, "kinetic_energy": "Na 64%, O 19%, Mn 17%"}, {"frequency_cm-1": 305, "symmetry": "B3g", "relative_intensity": null, "raman_active": true, "kinetic_energy": "O 75%, Na 22%"}, {"frequency_cm-1": 322, "symmetry": "Au", "relative_intensity": null, "raman_active": false, "kinetic_energy": "Na 78%, Mn 20%"}, {"frequency_cm-1": 324, "symmetry": "Ag", "relative_intensity": null, "raman_active": true, "kinetic_energy": "Na 76%, Mn 24%"}, {"frequency_cm-1": 355, "symmetry": "B2u (∥ b)", "relative_intensity": 23, "raman_active": false, "kinetic_energy": "O 70%, Mn 28%"}, {"frequency_cm-1": 366, "symmetry": "B2g", "relative_intensity": null, "raman_active": true, "kinetic_energy": "O 73%, Mn 27%"}, {"frequency_cm-1": 372, "symmetry": "B1u (∥ c)", "relative_intensity": 0, "raman_active": false, "kinetic_energy": "Mn 72%, O 22%"}, {"frequency_cm-1": 372, "symmetry": "B1g", "relative_intensity": null, "raman_active": true, "kinetic_energy": "Mn 72%, O 21%"}, {"frequency_cm-1": 385, "symmetry": "B3g", "relative_intensity": null, "raman_active": true, "kinetic_energy": "O 83%"}, {"frequency_cm-1": 387, "symmetry": "B3u (∥ a)", "relative_intensity": 25, "raman_active": false, "kinetic_energy": "O 83%"}, {"frequency_cm-1": 398, "symmetry": "B2u (∥ b)", "relative_intensity": 0, "raman_active": false, "kinetic_energy": "O 98%", "motion": "stretches Mn–O"}, {"frequency_cm-1": 402, "symmetry": "B2g", "relative_intensity": null, "raman_active": true, "kinetic_energy": "O 98%", "motion": "stretches Mn–O"}, {"frequency_cm-1": 416, "symmetry": "B1u (∥ c)", "relative_intensity": 5, "raman_active": false, "kinetic_energy": "O 82%, Na 16%"}, {"frequency_cm-1": 422, "symmetry": "B1g", "relative_intensity": null, "raman_active": true, "kinetic_energy": "O 77%, Na 21%"}, {"frequency_cm-1": 425, "symmetry": "Ag", "relative_intensity": null, "raman_active": true, "kinetic_energy": "O 100%", "motion": "stretches Mn–O"}, {"frequency_cm-1": 425, "symmetry": "Au", "relative_intensity": null, "raman_active": false, "kinetic_energy": "O 99%", "motion": "stretches Mn–O"}, {"frequency_cm-1": 433, "symmetry": "B2u (∥ b)", "relative_intensity": 21, "raman_active": false, "kinetic_energy": "O 96%", "motion": "stretches Mn–O"}, {"frequency_cm-1": 435, "symmetry": "B2g", "relative_intensity": null, "raman_active": true, "kinetic_energy": "O 97%", "motion": "stretches Mn–O"}, {"frequency_cm-1": 453, "symmetry": "B3u (∥ a)", "relative_intensity": 100, "raman_active": false, "kinetic_energy": "O 76%, Mn 23%", "motion": "stretches Mn–O"}, {"frequency_cm-1": 457, "symmetry": "B3g", "relative_intensity": null, "raman_active": true, "kinetic_energy": "O 77%, Mn 21%", "motion": "stretches Mn–O"}, {"frequency_cm-1": 495, "symmetry": "B3u (∥ a)", "relative_intensity": 1, "raman_active": false, "kinetic_energy": "O 93%", "motion": "stretches Mn–O"}, {"frequency_cm-1": 497, "symmetry": "B3g", "relative_intensity": null, "raman_active": true, "kinetic_energy": "O 93%", "motion": "stretches Mn–O"}, {"frequency_cm-1": 527, "symmetry": "B1u (∥ c)", "relative_intensity": 5, "raman_active": false, "kinetic_energy": "O 78%, Mn 22%", "motion": "stretches Mn–O"}, {"frequency_cm-1": 530, "symmetry": "B1g", "relative_intensity": null, "raman_active": true, "kinetic_energy": "O 80%, Mn 20%", "motion": "stretches Mn–O"}, {"frequency_cm-1": 556, "symmetry": "B1u (∥ c)", "relative_intensity": 32, "raman_active": false, "kinetic_energy": "O 64%, Mn 36%", "motion": "stretches Mn–O"}, {"frequency_cm-1": 584, "symmetry": "Ag", "relative_intensity": null, "raman_active": true, "kinetic_energy": "O 100%", "motion": "stretches Mn–O"}, {"frequency_cm-1": 588, "symmetry": "B2u (∥ b)", "relative_intensity": 0, "raman_active": false, "kinetic_energy": "O 100%", "motion": "stretches Mn–O"}, {"frequency_cm-1": 588, "symmetry": "B2g", "relative_intensity": null, "raman_active": true, "kinetic_energy": "O 100%", "motion": "stretches Mn–O"}, {"frequency_cm-1": 604, "symmetry": "Au", "relative_intensity": null, "raman_active": false, "kinetic_energy": "O 94%", "motion": "stretches Mn–O"}, {"frequency_cm-1": 637, "symmetry": "B1g", "relative_intensity": null, "raman_active": true, "kinetic_energy": "O 69%, Mn 31%", "motion": "stretches Mn–O"}]}, "structure": {"origin_choice": 2, "cell": {"a": 5.738, "b": 9.353, "c": 19.584}, "sites": [["Na", "32h", 0.1214, 0.3746, 0.4651], ["Mn", "16f", 0.125, 0.3462, 0.125], ["O", "8a", 0.125, 0.125, 0.125], ["O", "16g", 0.125, 0.125, 0.3096], ["O", "16g", 0.125, 0.125, 0.4414]], "relaxed_in": "r²SCAN+U (U = 1.7 eV on Mn)", "starting_structure": "a measured one from the Crystallography Open Database"}, "ground_state": {"method": "r²SCAN+U", "program": "dft", "energy_above_hull_meV_per_atom": 0, "magnetic_order": "antiferromagnetic"}, "notes_on_the_results": {"notes": ["The Born charges, as means over directions and each element's atoms, are 1.05 for Na, 2.58 for Mn and −1.88 for O. A line's dipole needn't follow from the mean Born charges, since their principal values run from 1.53 to 4.42 for Mn and from −3.10 to −0.96 for O."]}, "run_times": {"this_property": ["r²SCAN+U finite-difference Γ-point phonons with their ground state (22 atoms, 75 k-points, spin-polarised): 10 min on 16 vCPUs (Intel Xeon).", "r²SCAN+U single point with Berry-phase polarisation, 19 runs (22 atoms, 6×6×6 k-mesh, spin-polarised): 20 s to 2.2 min each on 16 vCPUs, summing to 29 min.", "HSE06 single point (22 atoms, 15 k-points, spin-polarised): 2.0 min on 16 vCPUs (Intel Xeon).", "HSE06 DFPT permittivity and Born charges with their ground state (22 atoms, 15 k-points, further k-points of its own for the field's response, spin-polarised): 4.0 min on 32 vCPUs (Intel Xeon).", "Together these used 13 vCPU-hours."]}}